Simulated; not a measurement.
{"formula": "AcH2Br", "space_group": "P-3m1", "property": "Bader charges", "method": {"name": "r²SCAN+rVV10, with Bader's analysis of the density", "program": "our DFT code", "known_error": "In our tests on over 100 crystals, our DFT code's and VASP's mean charges of an element differed by 0.01 e in the median, and by about 0.3 e at most, in perchlorates, where our DFT code's match a calculation with all the electrons."}, "notes": ["A Bader charge is not an oxidation state: in a salt it's usually smaller, and in an alloy it also counts how the atoms share the space.", "Our own script averages the atoms' charges, and gives any maximum of the density on a bond between two like atoms of a non-metal or metalloid to those atoms.", "The values leave out spin–orbit coupling.", "The remaining notes are on the crystal's structure and ground state.", "The gap in r²SCAN+rVV10 is typically 20 to 30% too narrow, by our tests."], "values": {"mean_charges_e": {"Ac": 2.06, "H": -0.67, "Br": -0.71}, "mean_basin_volumes_Å3": {"Ac": 23.6, "H": 10.1, "Br": 38.3}}, "structure": {"cell": {"a": 4.219, "c": 10.735}, "sites": [["Ac", "2d", "1/3", "2/3", 0.1682], ["H", "2c", 0, 0, 0.1456], ["H", "2d", "1/3", "2/3", 0.9344], ["Br", "2d", "1/3", "2/3", 0.6432]], "relaxed_in": "r²SCAN+rVV10", "starting_structure": "a calculated one from the Alexandria database"}, "ground_state": {"method": "r²SCAN+rVV10", "program": "our DFT code", "energy_above_hull_meV_per_atom": 0, "magnetic_order": "none"}, "run_times": {"this_property": ["Our DFT code, r²SCAN+rVV10 single point with Bader charges (8 atoms, 243 k-points): 13 s on 4 vCPUs (AMD EPYC)."]}}